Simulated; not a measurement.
{"formula": "BaGaAlSe4", "space_group": "P4/nbm", "property": "surface energy and band edges", "of": {"face": "(1 1 0)", "termination": "half a plane of Ba, with Se at 0.99 Å beneath it as cut"}, "method": {"name": "r²SCAN+rVV10 on a slab, with HSE06 for the band edges that are marked so", "program": "dft", "known_error": "In our tests on ten faces, ionisation energies were on average 0.4 eV off in HSE06 and 0.8 in r²SCAN, and up to 1.1 and 1.7 too low (MgO), and seven faces' affinities 0.3 and 0.4 eV off on average, and up to 0.9 and 1.2; the surface energy is untested."}, "notes": ["The cut leaves half of one plane on each side, and a face that ends in a whole plane can have very different values.", "The cut breaks 11.4 Ba–Se (3.38 Å) bonds per nm², for the two new faces together.", "The slab is bare and stoichiometric. A learned potential (PET-OMat) chose its cut and starting positions, from which r²SCAN+rVV10 relaxed it, with its middle held. A reconstruction may have been missed.", "The remaining notes are on the crystal's structure and ground state.", "The gap in r²SCAN+rVV10 is typically 20 to 30% too narrow, by our tests."], "structure": {"origin_choice": 2, "cell": {"a": 8.032, "c": 6.203}, "sites": [["Ba", "2a", 0.25, 0.25, 0], ["Ga", "2d", 0.75, 0.25, 0.5], ["Al", "2c", 0.75, 0.25, 0], ["Se", "8m", 0.0876, 0.9124, 0.2482]], "relaxed_in": "r²SCAN+rVV10", "starting_structure": "a calculated one, made by putting other elements into a structure from the Materials Project or the Crystallography Open Database and relaxing it with the learned potential PET-OMat", "slab": {"atoms": 84, "thickness_A": 17.0, "surface_cell": {"a": 11.36, "b": 12.41, "gamma": 90.0}}}, "values": {"surface_energy_J_per_m2": 0.52, "ionisation_energy_eV": 4.25, "electron_affinity_eV": 1.89, "ionisation_energy_hse06_eV": 4.55, "electron_affinity_hse06_eV": 1.68, "gap_at_face_eV": 2.36, "tensile_surface_stress_averaged_over_directions_N_per_m": -0.1, "outer_atoms_move_out_from_slab_middle_A": {"Ba": -0.49}}, "ground_state": {"method": "r²SCAN+rVV10", "program": "dft", "energy_above_hull_meV_per_atom": 6, "magnetic_order": "none"}, "run_times": {"this_property": ["The learned potential PET-OMat, first guess at the structure, which DFT may not use (14 atoms): 14 s on 4 vCPUs (AMD EPYC).", "The learned potential PET-OMat, screening and relaxations of candidate slabs, 3 runs (at most 128 atoms): from 69 s (1 face) to 6.8 min (12 faces) on 16 vCPUs (AMD EPYC), summing to 10 min.", "r²SCAN+rVV10 relaxation in a fixed cell, 6 runs (cell with vacuum): from 11 s (28 atoms, 6 k-points, 4 steps) to 70 s (84 atoms, 4 k-points, 6 steps) on 16 vCPUs (AMD EPYC), summing to 4.1 min.", "r²SCAN+rVV10 single point, 8 runs (cell with vacuum): from 15 s (28 atoms, 12 k-points) to 67 s (70 atoms, 8 k-points) on 16 vCPUs (AMD EPYC), summing to 4.2 min.", "r²SCAN+rVV10 single point, 4 runs: from 12 s (14 atoms, 36 k-points) to 32 s (28 atoms, 20 k-points) on 4 vCPUs (AMD EPYC), summing to 90 s.", "r²SCAN+rVV10 single point with band energies, 3 runs (cell with vacuum): from 48 s (42 atoms, 12 k-points, bands at 20 k-points) to 3.2 min (70 atoms, 8 k-points, bands at 17 k-points) on 16 vCPUs (AMD EPYC), summing to 6.2 min.", "r²SCAN+rVV10 single point with band energies, 2 runs (14 atoms, bands at 1 k-point): 11 s (16 k-points) and 12 s (36 k-points) on 4 vCPUs (AMD EPYC).", "HSE06 single point, 4 runs: from 13 s (14 atoms, 36 k-points) to 2.4 min (56 atoms, 2 k-points, cell with vacuum) on 16 vCPUs (AMD EPYC), summing to 4.8 min.", "Together these used 7.9 vCPU-hours.", "These runs were for 3 cuts of its faces together."]}}